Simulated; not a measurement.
{"series": "Guests making the same hops into vacancies of amorphous Zr₄₁Si₁₁N₄₈: hop 1, between sites of Zr", "what_changes": "the guest", "about": "These values are gathered from the members' own records, and the series may have further members that aren't given here. A pair of members is compared in the methods that have both. The methods disagree on it if two put it in opposite orders, each by more than any stated margin, and it's otherwise too close to tell if one is within that margin. Signs are counted likewise. A percentage is null where the mean size is within the margin. Agreement between methods doesn't show that they're right.", "quantities": [{"quantity": "the energy of putting the guest on that site, against both elements, in eV", "methods_and_checks": ["Plane-wave PAW DFT, on paths that a learned potential proposed, in cells of 100 to 120 atoms that learned potentials quenched. The other methods are single points on them, and PBEsol's and RPBE's are scaled to their own volumes. This sort of host hasn't been checked. In metallic glasses, changes between guests in the main method's mean activation over the host's own atom missed those in measured activation energies of diffusion by 105% of their size. Sites differ, and one guest's barriers in one host scatter by a median 60% of their mean."], "members": [{"member": "Be", "r²SCAN": 1.61, "PBEsol": 1.82, "RPBE": 1.56}, {"member": "B", "note": "With no vacancy beside it, the guest slid 1.0 Å off the site.", "r²SCAN": 2.07, "PBEsol": 2.2, "RPBE": 1.78}, {"member": "Na", "r²SCAN": 2.52, "PBEsol": 2.86, "RPBE": 2.49}, {"member": "Mg", "r²SCAN": 1.37, "PBEsol": 1.65, "RPBE": 1.38}, {"member": "Al", "r²SCAN": 1.09, "PBEsol": 1.32, "RPBE": 1.13}, {"member": "Si", "r²SCAN": 1.81, "PBEsol": 1.71, "RPBE": 1.72}, {"member": "P", "r²SCAN": 2.74, "PBEsol": 2.74, "RPBE": 2.58}, {"member": "K", "r²SCAN": 3.71, "PBEsol": 3.84, "RPBE": 3.78}, {"member": "Ti", "r²SCAN": 0.12, "PBEsol": 0.22, "RPBE": 0.14}, {"member": "V", "PBEsol": 1.7, "RPBE": 1.51}, {"member": "Cr"}, {"member": "Mn"}, {"member": "Fe"}, {"member": "Co"}, {"member": "Ni"}, {"member": "Cu", "r²SCAN": 2.97, "PBEsol": 3.12, "RPBE": 2.76}, {"member": "Zn", "r²SCAN": 2.65, "PBEsol": 2.84, "RPBE": 2.57}, {"member": "Ga", "r²SCAN": 2.65, "PBEsol": 2.74, "RPBE": 2.6}, {"member": "Ge", "PBEsol": 3.42, "RPBE": 3.38}, {"member": "Y", "r²SCAN": 0.16, "PBEsol": 0.19, "RPBE": 0.18}, {"member": "Nb", "r²SCAN": 1.3, "PBEsol": 1.15, "RPBE": 1.14}, {"member": "Mo", "r²SCAN": 2.8, "PBEsol": 2.52, "RPBE": 2.48}, {"member": "Ru", "PBEsol": 3.6, "RPBE": 3.23}, {"member": "Rh", "r²SCAN": 2.69, "PBEsol": 2.75, "RPBE": 2.44}, {"member": "Pd", "r²SCAN": 2.58, "PBEsol": 2.72, "RPBE": 2.31}, {"member": "Ag", "r²SCAN": 3.7, "PBEsol": 3.75, "RPBE": 3.43}, {"member": "In", "r²SCAN": 3.6, "PBEsol": 3.72, "RPBE": 3.6}, {"member": "Sn", "PBEsol": 4.18, "RPBE": 4.07}, {"member": "Sb", "r²SCAN": 3.84, "PBEsol": 3.72, "RPBE": 3.62}, {"member": "La", "r²SCAN": 1.0, "PBEsol": 0.99, "RPBE": 0.95}, {"member": "Hf", "r²SCAN": -0.03, "PBEsol": -0.01, "RPBE": 0.01}, {"member": "Ta", "r²SCAN": 1.17, "PBEsol": 1.04, "RPBE": 1.03}, {"member": "W", "r²SCAN": 3.06, "PBEsol": 2.63, "RPBE": 2.64}, {"member": "Re", "r²SCAN": 3.66, "PBEsol": 3.52, "RPBE": 3.34}, {"member": "Ir", "note": "With no vacancy beside it, the guest slid 1.1 Å off the site.", "r²SCAN": 3.0, "PBEsol": 3.22, "RPBE": 2.87}, {"member": "Pt", "r²SCAN": 2.39, "PBEsol": 2.66, "RPBE": 2.18}, {"member": "Au", "r²SCAN": 3.54, "PBEsol": 3.59, "RPBE": 3.24}, {"member": "Bi", "r²SCAN": 4.42, "PBEsol": 4.18, "RPBE": 4.13}]}, {"quantity": "the guest's binding to the vacancy, positive where they attract, in eV", "methods_and_checks": ["Plane-wave PAW DFT, on paths that a learned potential proposed, in cells of 100 to 120 atoms that learned potentials quenched. The other methods are single points on them, and PBEsol's and RPBE's are scaled to their own volumes. This sort of host hasn't been checked. In metallic glasses, changes between guests in the main method's mean activation over the host's own atom missed those in measured activation energies of diffusion by 105% of their size. Sites differ, and one guest's barriers in one host scatter by a median 60% of their mean."], "members": [{"member": "Be", "PBEsol": -0.65, "RPBE": -0.49}, {"member": "B", "note": "The guest's places with and without the vacancy are 1.2 Å apart, so the difference between two sites might count as binding."}, {"member": "Na", "r²SCAN": -0.4, "PBEsol": -0.4, "RPBE": -0.26}, {"member": "Mg", "r²SCAN": -0.4, "PBEsol": -0.38, "RPBE": -0.3}, {"member": "Al", "r²SCAN": -0.28, "PBEsol": -0.27, "RPBE": -0.2}, {"member": "Si", "note": "Its record lists a doubt.", "r²SCAN": -0.14, "PBEsol": -0.18}, {"member": "P", "note": "Its record lists a doubt.", "r²SCAN": -0.25, "RPBE": -0.23}, {"member": "K", "r²SCAN": 0.04, "PBEsol": -0.07, "RPBE": 0.14}, {"member": "Ti", "r²SCAN": -0.26, "PBEsol": -0.27, "RPBE": -0.21}, {"member": "V", "r²SCAN": -0.29, "PBEsol": -0.15, "RPBE": -0.12}, {"member": "Cr"}, {"member": "Mn"}, {"member": "Fe"}, {"member": "Co"}, {"member": "Ni"}, {"member": "Cu", "r²SCAN": -0.88, "PBEsol": -0.92, "RPBE": -0.69}, {"member": "Zn", "r²SCAN": -0.51, "PBEsol": -0.51, "RPBE": -0.37}, {"member": "Ga", "r²SCAN": -0.25, "PBEsol": -0.23, "RPBE": -0.14}, {"member": "Ge", "note": "Its record lists a doubt.", "RPBE": -0.02}, {"member": "Y", "PBEsol": 0.05}, {"member": "Nb", "r²SCAN": -0.13, "PBEsol": -0.16, "RPBE": -0.16}, {"member": "Mo", "r²SCAN": -0.17, "PBEsol": -0.19, "RPBE": -0.09}, {"member": "Ru", "note": "Its record lists a doubt.", "RPBE": -0.56}, {"member": "Rh", "note": "Its record lists a doubt.", "r²SCAN": -1.27, "PBEsol": -1.15, "RPBE": -1.05}, {"member": "Pd", "note": "Its record lists a doubt.", "r²SCAN": -1.09, "PBEsol": -1.17, "RPBE": -0.97}, {"member": "Ag", "r²SCAN": -0.53, "RPBE": -0.42}, {"member": "In", "note": "Its record lists a doubt.", "r²SCAN": 0.03, "PBEsol": 0.04}, {"member": "Sn", "note": "Its record lists a doubt.", "PBEsol": 0.28, "RPBE": 0.52}, {"member": "Sb", "note": "Its record lists a doubt.", "r²SCAN": -0.39, "PBEsol": -0.42, "RPBE": -0.32}, {"member": "La", "r²SCAN": 0.35, "PBEsol": 0.22, "RPBE": 0.31}, {"member": "Hf", "r²SCAN": -0.01, "PBEsol": -0.01, "RPBE": 0.0}, {"member": "Ta"}, {"member": "W", "r²SCAN": -0.02, "PBEsol": -0.17, "RPBE": -0.04}, {"member": "Re", "note": "Its record lists a doubt.", "r²SCAN": -0.15, "PBEsol": -0.05, "RPBE": -0.05}, {"member": "Ir", "note": "Its record lists a doubt.", "r²SCAN": -1.47, "PBEsol": -1.17, "RPBE": -1.12}, {"member": "Pt", "note": "The guest's places with and without the vacancy are 1.4 Å apart, so the difference between two sites might count as binding."}, {"member": "Au", "note": "Its record lists a doubt.", "r²SCAN": -0.41, "PBEsol": -0.58, "RPBE": -0.34}, {"member": "Bi", "note": "Its record lists a doubt.", "r²SCAN": -0.15, "PBEsol": -0.2, "RPBE": -0.12}]}, {"quantity": "the hop's barrier, in eV", "methods_and_checks": ["Plane-wave PAW DFT, on paths that a learned potential proposed, in cells of 100 to 120 atoms that learned potentials quenched. The other methods are single points on them, and PBEsol's and RPBE's are scaled to their own volumes. This sort of host hasn't been checked. In metallic glasses, changes between guests in the main method's mean activation over the host's own atom missed those in measured activation energies of diffusion by 105% of their size. Sites differ, and one guest's barriers in one host scatter by a median 60% of their mean."], "members": [{"member": "Be", "r²SCAN": 1.68, "PBEsol": 1.66, "RPBE": 1.52}, {"member": "B", "note": "Its record lists a doubt.", "r²SCAN": 2.54, "PBEsol": 2.43, "RPBE": 2.38}, {"member": "Na", "r²SCAN": 0.55, "PBEsol": 0.56, "RPBE": 0.53}, {"member": "Mg", "r²SCAN": 1.02, "PBEsol": 0.95, "RPBE": 0.95}, {"member": "Al", "r²SCAN": 1.8, "PBEsol": 1.7, "RPBE": 1.65}, {"member": "Si", "note": "Its record lists a doubt.", "r²SCAN": 2.54, "PBEsol": 2.39, "RPBE": 2.33}, {"member": "P", "note": "Its record lists a doubt.", "r²SCAN": 2.17, "PBEsol": 2.22, "RPBE": 1.96}, {"member": "K", "r²SCAN": 0.77, "PBEsol": 0.82, "RPBE": 0.73}, {"member": "Ti", "r²SCAN": 2.17, "PBEsol": 2.25, "RPBE": 2.07}, {"member": "V", "r²SCAN": 1.56, "PBEsol": 2.04, "RPBE": 1.67}, {"member": "Cr"}, {"member": "Mn"}, {"member": "Fe"}, {"member": "Co"}, {"member": "Ni"}, {"member": "Cu", "r²SCAN": 0.17, "PBEsol": 0.19, "RPBE": 0.13}, {"member": "Zn", "RPBE": 0.58}, {"member": "Ga", "note": "From both sites the guest relaxed to within 1 Å of one place, so it makes no hop between them."}, {"member": "Ge", "note": "Its record lists a doubt.", "r²SCAN": 1.04, "PBEsol": 1.04, "RPBE": 0.87}, {"member": "Y", "r²SCAN": 2.17, "PBEsol": 2.22, "RPBE": 2.07}, {"member": "Zr", "r²SCAN": 2.61, "PBEsol": 2.78, "RPBE": 2.51}, {"member": "Nb", "PBEsol": 2.6, "RPBE": 2.26}, {"member": "Mo", "r²SCAN": 1.74, "PBEsol": 1.8, "RPBE": 1.77}, {"member": "Ru", "note": "Its record lists a doubt.", "r²SCAN": 0.28, "PBEsol": 0.12, "RPBE": 0.22}, {"member": "Rh", "note": "Its record lists a doubt.", "r²SCAN": 0.38, "PBEsol": 0.33, "RPBE": 0.4}, {"member": "Pd", "note": "Its record lists a doubt.", "r²SCAN": 0.07, "RPBE": 0.04}, {"member": "Ag", "r²SCAN": 0.19, "PBEsol": 0.07, "RPBE": 0.16}, {"member": "In", "note": "Its record lists a doubt.", "r²SCAN": 0.87, "PBEsol": 0.99, "RPBE": 0.8}, {"member": "Sn", "note": "Its record lists a doubt.", "r²SCAN": 0.72, "PBEsol": 0.69, "RPBE": 0.68}, {"member": "Sb", "note": "Its record lists a doubt.", "r²SCAN": 0.55, "PBEsol": 0.51, "RPBE": 0.5}, {"member": "La", "r²SCAN": 2.01, "PBEsol": 2.09, "RPBE": 1.92}, {"member": "Hf", "r²SCAN": 2.8, "PBEsol": 2.9, "RPBE": 2.63}, {"member": "Ta", "r²SCAN": 2.64, "PBEsol": 2.85, "RPBE": 2.52}, {"member": "W", "r²SCAN": 2.17, "PBEsol": 2.4, "RPBE": 2.15}, {"member": "Re", "note": "Its record lists a doubt.", "r²SCAN": 1.38, "PBEsol": 1.61}, {"member": "Ir", "note": "Its record lists a doubt.", "r²SCAN": 0.33, "PBEsol": 0.23, "RPBE": 0.35}, {"member": "Pt", "note": "Its record lists a doubt.", "r²SCAN": 0.23, "PBEsol": 0.36, "RPBE": 0.22}, {"member": "Au", "note": "Its record lists a doubt.", "r²SCAN": 0.29, "PBEsol": 0.22, "RPBE": 0.33}, {"member": "Bi", "note": "Its record lists a doubt.", "r²SCAN": 0.43, "PBEsol": 0.43, "RPBE": 0.4}]}, {"quantity": "the energy of forming the vacancy beside the guest and making the hop, over that for the host's own atom, in eV", "methods_and_checks": ["Plane-wave PAW DFT, on paths that a learned potential proposed, in cells of 100 to 120 atoms that learned potentials quenched. The other methods are single points on them, and PBEsol's and RPBE's are scaled to their own volumes. This sort of host hasn't been checked. In metallic glasses, changes between guests in the main method's mean activation over the host's own atom missed those in measured activation energies of diffusion by 105% of their size. Sites differ, and one guest's barriers in one host scatter by a median 60% of their mean."], "members": [{"member": "Be", "r²SCAN": -0.28, "RPBE": -0.5}, {"member": "B", "note": "The guest's places with and without the vacancy are 1.2 Å apart, so the difference between two sites might count as binding."}, {"member": "Na", "r²SCAN": -1.66, "PBEsol": -1.82, "RPBE": -1.72}, {"member": "Mg", "r²SCAN": -1.19, "PBEsol": -1.45, "RPBE": -1.27}, {"member": "Al", "r²SCAN": -0.53, "PBEsol": -0.81}, {"member": "Si", "note": "Its record lists a doubt.", "r²SCAN": 0.06, "PBEsol": -0.2}, {"member": "P", "note": "Its record lists a doubt.", "r²SCAN": -0.2, "PBEsol": -0.48, "RPBE": -0.32}, {"member": "K", "r²SCAN": -1.89, "PBEsol": -1.89, "RPBE": -1.91}, {"member": "Ti", "r²SCAN": -0.19, "PBEsol": -0.25, "RPBE": -0.23}, {"member": "V", "r²SCAN": -0.76, "RPBE": -0.71}, {"member": "Cr"}, {"member": "Mn"}, {"member": "Fe"}, {"member": "Co"}, {"member": "Ni"}, {"member": "Cu", "r²SCAN": -1.56, "PBEsol": -1.67, "RPBE": -1.69}, {"member": "Zn", "PBEsol": -1.65, "RPBE": -1.57}, {"member": "Ga", "note": "From both sites the guest relaxed to within 1 Å of one place, so it makes no hop between them."}, {"member": "Ge", "note": "Its record lists a doubt.", "PBEsol": -1.66, "RPBE": -1.62}, {"member": "Y", "r²SCAN": -0.54, "RPBE": -0.55}, {"member": "Nb", "r²SCAN": -0.14, "PBEsol": -0.02, "RPBE": -0.09}, {"member": "Mo", "r²SCAN": -0.71, "RPBE": -0.65}, {"member": "Ru", "note": "Its record lists a doubt.", "PBEsol": -2.07, "RPBE": -1.73}, {"member": "Rh", "note": "Its record lists a doubt.", "r²SCAN": -0.97, "PBEsol": -1.29, "RPBE": -1.06}, {"member": "Pd", "note": "Its record lists a doubt.", "r²SCAN": -1.46, "PBEsol": -1.71, "RPBE": -1.5}, {"member": "Ag", "r²SCAN": -1.9, "PBEsol": -2.05, "RPBE": -1.93}, {"member": "In", "note": "Its record lists a doubt.", "r²SCAN": -1.77, "PBEsol": -1.83, "RPBE": -1.79}, {"member": "Sn", "note": "Its record lists a doubt.", "PBEsol": -2.36}, {"member": "Sb", "note": "Its record lists a doubt.", "r²SCAN": -1.66, "PBEsol": -1.84, "RPBE": -1.69}, {"member": "La", "r²SCAN": -0.96, "PBEsol": -0.91, "RPBE": -0.9}, {"member": "Hf", "r²SCAN": 0.19, "PBEsol": 0.13, "RPBE": 0.11}, {"member": "Ta", "r²SCAN": 0.11, "PBEsol": 0.17, "RPBE": 0.11}, {"member": "W", "r²SCAN": -0.42, "PBEsol": -0.22, "RPBE": -0.32}, {"member": "Re", "note": "Its record lists a doubt.", "r²SCAN": -1.08, "PBEsol": -1.12, "RPBE": -1.02}, {"member": "Ir", "note": "Its record lists a doubt.", "r²SCAN": -0.82, "PBEsol": -1.38, "RPBE": -1.03}, {"member": "Pt", "note": "The guest's places with and without the vacancy are 1.4 Å apart, so the difference between two sites might count as binding."}, {"member": "Au", "note": "Its record lists a doubt.", "r²SCAN": -1.92, "PBEsol": -1.97, "RPBE": -1.84}, {"member": "Bi", "note": "Its record lists a doubt.", "r²SCAN": -2.03, "PBEsol": -2.15, "RPBE": -2.0}]}]}